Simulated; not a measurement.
{"formula": "Cu3Al", "space_group": "Fm-3m", "property": "Seebeck coefficient against doping and temperature", "of": {"carriers": "holes"}, "method": {"name": "Boltzmann equation at a constant relaxation time, on HSE06's bands with spin–orbit coupling, as our own script fitted them to its levels and r²SCAN's", "program": "The DFT code and BoltzTraP2 26.3.1", "known_error": "In our tests on five undoped semimetals at 300 K, it had the wrong sign in two, and missed the measured coefficients by 8 to 79 μV/K, while it gave another, Fe₂VAl, a false gap of about 1 eV. In later tests with the DFT code on ScAs and WSi₂, whose bands overlap by over 1 eV, it had the right signs, and missed their small coefficients by up to 7 μV/K. Our only test on a doped crystal whose bands overlap by over 0.1 eV in r²SCAN was Cu₃SbSe₄, which is really a semiconductor, and there it missed measured coefficients by up to 370 μV/K."}, "notes": ["Each mass is that of one parabolic band with as many holes and the same conductivity or Seebeck coefficient. Those are of the holes alone, and count the undoped crystal's own among them. The Seebeck mass is null where no such band was found.", "While one sign of carrier conducts, the coefficient depends on how the relaxation time changes with energy, and not on its length. The second set of values has scattering in proportion to the density of states, which in doped crystals missed measurements by more, nearly always falling short, and sometimes had the wrong sign. Among undoped semimetals it had the measured sign in CoSi, NbP, NbAs, TaAs and ScAs, but on r²SCAN's bands not in Fe₂VAl.", "Doping only moves the Fermi level in the static crystal's bands, which is crude at 10²¹ per cm³. Phonon drag and polarons are left out, and whether the crystal can be so doped or so heated isn't calculated.", "The remaining notes are on the crystal's structure and ground state.", "A real form can lie above another if it is made at high pressure or temperature. DFT can also misrank two forms, as r²SCAN puts rutile above anatase, and hcp Co above bcc."], "caution": "Some of these results are doubtful; see the notes after them.", "structure": {"cell": {"a": 5.782}, "sites": [["Cu", "4a", 0, 0, 0], ["Cu", "8c", 0.25, 0.25, 0.25], ["Al", "4b", 0.5, 0.5, 0.5]], "relaxed_in": "r²SCAN", "starting_structure": "a calculated one from the Materials Project"}, "values": {"seebeck_coefficient_microvolt_per_K": null}, "ground_state": {"method": "r²SCAN", "program": "dft", "energy_above_hull_meV_per_atom": 17, "magnetic_order": "none"}, "notes_on_the_results": {"notes": ["The interpolation misses further points by about 12 meV, which is more than our check allows. So the figures are only a guide, and aren't counted as this crystal's values.", "The bands are r²SCAN's, corrected by a fit to HSE06's own levels at 78 k-points. Near the edges the fit misses a point that is left out of it by about 16 meV, on average.", "The bands have an overlap of 7.12 eV, against an overlap of 6.05 eV in r²SCAN with spin–orbit coupling. A narrow gap or an overlap can change much with the method, and these results with it.", "Within 0.3 eV of their top, the valence bands have maxima at Γ (one valley) and at Γ (one valley, 0.10 eV lower).", "BoltzTraP2 interpolated the bands from 702 k-points that symmetry leaves distinct, and misses further points in and around the overlap by about 12 meV.", "If the real crystal has a gap, even HSE06 may leave it too narrow or closed, since the structure was relaxed without one, which can move the bonds that set it.", "The undoped crystal's own electrons and holes change the coefficient by 10 μV/K or more up to 10²⁰ per cm³ at 300 K, up to 10²¹ at 600 K and up to 10²¹ at 900 K, and the second set's often at heavier doping and lower temperature too. Those values hang on the overlap, and on giving electrons and holes the same relaxation time.", "The undoped values hang on the overlap, and the coefficient above all on the assumption that electrons and holes have the same relaxation time. At 600 and 900 K the two sets disagree even in its sign, so the bands alone don't settle it.", "The highest power factor is sought among the dopings of 10¹⁷ to 10²¹ per cm³ that give the coefficient the carriers' own sign, and leave the Fermi level within 0.5 eV of the overlap. At 300, 600 and 900 K it is still rising at one of those limits. At 300, 600 and 900 K its coefficient is under 100 μV/K in size, so the carriers' own conduction of heat would leave a poor thermoelectric.", "The remaining notes are on the crystal's structure and ground state.", "The crystal lies 17 meV per atom above another structure of this formula, one from the Materials Project in space group Pmmn."]}, "run_times": {"this_property": ["r²SCAN+SOC single point with band energies, 9 runs (4 atoms, 1,024 k-points): from 7 s (bands at 4 k-points) to 21 s (bands at 98 k-points) on 4 vCPUs (AMD EPYC), summing to 2.4 min.", "r²SCAN+SOC single point with band energies (4 atoms, 1,024 k-points, bands at 180 k-points): 10 s on 16 vCPUs (AMD EPYC).", "Gaussian-process model of a hybrid's correction to the bands, 4 runs: 2 s each on 4 vCPUs (AMD EPYC), summing to 8 s.", "HSE06+SOC single point with band energies, 3 runs (4 atoms, 5×5×5 k-mesh, light settings): from 3.0 min (bands at 20 k-points) to 4.0 min (bands at 28 k-points) on 16 vCPUs, summing to 11 min.", "BoltzTraP2, band interpolation and Boltzmann transport (4 atoms, 17 bands, 702 irreducible k-points): 60 s on 4 vCPUs (AMD EPYC).", "BoltzTraP2, band interpolation and search for valleys (4 atoms, 17 bands, 702 irreducible k-points): 44 s on 4 vCPUs (AMD EPYC).", "Together these used 3.3 vCPU-hours."]}}